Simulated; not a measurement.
{"formula": "SrY2O4", "space_group": "Fd-3m", "property": "point defect", "of": {"defect": "interstitial H"}, "method": {"name": "r²SCAN supercell at one k-point, searched from several starting structures in PBEsol, corrected for its size, and set against HSE06's band edges", "program": "VASP 6.6.1, with our DFT code for the band edges and the permittivity, and pydefect 0.10.1 for the correction", "known_error": "Hydrogen's levels were 0.07 eV from measured ones on average in eight semiconductors, though in wide gaps it came out deep where a shallow state is also seen; formation energies were 0.5 eV off for Schottky and Frenkel pairs, nearly all in halides, and a like calculation of neutral oxygen vacancies was 0.8 eV off."}, "notes": ["Charges from +1 to −1 were calculated, in a supercell of 56 atoms whose images lie 9.8 Å apart. There, at one mean-value k-point, away from Γ, VASP relaxed ten defect structures with PBEsol, and then, with r²SCAN, the best at each charge that the defect held. A relaxation stops, often at its first step in the second functional, once it is predicted to gain under 4 meV more in the first or 8 meV in the second, and that gain is counted. One that runs out of steps may have up to 50 meV left. The size correction (after Kumagai and Oba) uses a static permittivity of 13.0.", "Only its likeliest places were calculated, so a lower one may have been missed. Only the nearest neighbours are listed, so longer bonds may be left out. HSE06 often makes so wide a gap too narrow, by a few tenths of an eV or, in the widest, by over 2 eV, so levels may lie further from one edge or both than is given, and one just inside the true gap may be missed. The edges' error also passes into the formation energies of charged states, and of those with a shallow or localised carrier.", "The remaining notes are on the crystal's structure and ground state.", "The gap in r²SCAN is typically 20 to 30% too narrow, by our tests."], "structure": {"origin_choice": 2, "cell": {"a": 9.78}, "sites": [["Sr", "8a", 0.125, 0.125, 0.125], ["Y", "16d", 0.5, 0.5, 0.5], ["O", "32e", 0.2669, 0.2669, 0.2669]], "relaxed_in": "r²SCAN", "starting_structure": "a calculated one from the Open Quantum Materials Database"}, "values": {"host_band_gap_eV": 5.28, "stable_charges": [1, -1], "transition_levels": [{"charges": "+1/-1", "above_valence_band_eV": 3.67, "below_conduction_band_eV": 1.61}], "formation_energy_with_fermi_level_at_valence_band_top_eV": {"+1": -1.56, "-1": 5.78}, "formation_energy_with_fermi_level_in_mid_gap_eV": 1.08, "growth_for_these_energies": {"favours_the_defect": "most", "chemical_potentials_from_elements_at_0_K_eV": {"H": -0.71}, "in_equilibrium_with": ["H₂ gas at 1000 K and 1 bar"]}}, "ground_state": {"method": "r²SCAN", "program": "our DFT code", "energy_above_hull_meV_per_atom": 26, "magnetic_order": "none"}, "notes_on_the_results": {"notes": ["Aligned by the mean electrostatic potential, HSE06's valence-band top lies 0.72 eV below r²SCAN's, and its conduction-band bottom 0.19 eV above r²SCAN's, whose gap is 4.36 eV with the supercell's settings. Unless it is said below, a deep level stays put while those edges move, so its depth changes by that edge's shift.", "The level (+1/−1) takes more than one electron at once (negative U), and there the charge 0 lies 0.28 eV higher with its electron self-trapped (and its self-interaction taken out).", "At a charge of +1, it has 1 O at 0.98 Å. At a charge of −1, it has 2 Y at 2.08 Å, 1 Sr at 2.20 Å and 4 O at 2.33 to 2.38 Å.", "The following capture's numbers are only for information, and aren't settled, since one of its two states is never stable. At a charge of 0 the defect can capture a hole from the valence-band top, which frees 3.95 eV. The atoms then move, by 3.5 amu^½ Å in mass-weighted distance, and give 2.95 eV to phonons, so the emission peaks at 0.99 eV. Of that relaxation, 0.38 eV is the correction for the cell's size, mostly for the ions' polarisation beyond it. The motion and its forces are only those within the cell. By the forces that set off that motion, the phonons' mean energy is 112 meV, and so the Huang–Rhys factor is 26. That makes the band 1.35 eV wide at half its height in the cold, and 1.37 eV at 300 K. The two states' parabolas cross 0.08 eV up, which is the classical barrier to capture without light. Any error in HSE06's gap passes into these energies. This capture is at the level (+1/0), 3.95 eV above the valence-band top and 1.33 eV below the conduction-band bottom. That isn't among the levels above, since the state at a charge of 0 misses being stable by 0.28 eV where it comes nearest. In that state the electron traps itself. 38% of its orbital is on one O, with 24% on one H, 7% on one Y and 14% in all on two more O nearby. The first O's bond to H, of 0.98 Å, lengthens by 0.49 Å, its 3 bonds to Y, of 2.44 to 2.64 Å, shorten by between 0.01 and 0.34 Å, and its bond to Sr, of 2.51 Å, shortens by 0.04 Å. The O moves 0.39 Å relative to those neighbours.", "With the Fermi level at the valence-band top, the formation energy is 2.39 eV at a charge of 0. By these runs that charge is never stable.", "H₂ is taken as no richer than at 1000 K and 1 bar, and all else is at 0 K. Steam and hydrogen's other gaseous compounds are counted only as solids at 0 K, so in a crystal that hydrogen reduces easily the true formation energy is higher. With the Fermi level less than 1.56 eV above the valence-band top its energy is below zero, so it would form until it had pushed the Fermi level back.", "The remaining notes are on the crystal's structure and ground state.", "The crystal lies 26 meV per atom above another structure of this formula, a measured one (COD 2002282) in space group Pnma."]}, "run_times": {"this_property": ["Our DFT code, r²SCAN single point (14 atoms, 4×4×4 k-mesh): 7 s on 4 vCPUs (AMD EPYC).", "Our DFT code, HSE06 single point with band energies (14 atoms, 3×3×3 k-mesh, bands at 1 k-point): 18 s on 16 vCPUs (AMD EPYC).", "Our DFT code, r²SCAN single point with band energies (14 atoms, 5×5×5 k-mesh, bands at 4 k-points): 9 s on 4 vCPUs (AMD EPYC).", "Our DFT code, r²SCAN DFPT Γ-point phonons, permittivity and Born charges with their ground state (14 atoms, 4×4×4 k-mesh, further k-points of its own for the field's response): 29 s on 16 vCPUs (AMD EPYC).", "pydefect, finite-size charge corrections, 15 runs: 2 to 3 s each on 4 vCPUs (Intel Xeon), summing to 31 s.", "Its runs, timed or not, include those on the perfect crystal, and any on an element, but not those behind its hull of competing phases."]}}